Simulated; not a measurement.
{"formula": "CuAl", "space_group": "C2/m", "property": "Seebeck coefficient against doping and temperature", "of": {"carriers": "electrons"}, "method": {"name": "Boltzmann equation at a constant relaxation time, on r²SCAN's bands with spin–orbit coupling", "program": "The DFT code and BoltzTraP2 26.3.1", "known_error": "In our tests on six undoped semimetals at 300 K, it had the wrong sign in four, and missed the measured coefficients by 9 to 177 μV/K. In later tests with the DFT code on ScAs and WSi₂, whose bands overlap by over 1 eV, it had the right signs, and missed their small coefficients by up to 7 μV/K. Our only test on a doped crystal whose bands overlap by over 0.1 eV in r²SCAN was Cu₃SbSe₄, which is really a semiconductor, and there it missed measured coefficients by up to 340 μV/K."}, "notes": ["Each mass is that of one parabolic band with as many electrons and the same conductivity or Seebeck coefficient. Those are of the electrons alone, and count the undoped crystal's own among them. The Seebeck mass is null where no such band was found.", "The values without an axis are for grains of all orientations side by side. In so low a symmetry the axes are the conductivity's principal ones, which are found anew at each doping and temperature.", "While one sign of carrier conducts, the coefficient depends on how the relaxation time changes with energy, and not on its length. The second set of values has scattering in proportion to the density of states, which in doped crystals missed measurements by more, nearly always falling short, and sometimes had the wrong sign. Among undoped semimetals it had the measured sign in CoSi, NbP, NbAs, TaAs and ScAs, but on r²SCAN's bands not in Fe₂VAl.", "Doping only moves the Fermi level in the static crystal's bands, which is crude at 10²¹ per cm³. Phonon drag and polarons are left out, and whether the crystal can be so doped or so heated isn't calculated."], "caution": "Some of these results are doubtful; see the notes after them.", "values": {"seebeck_coefficient_microvolt_per_K": null}, "structure": {"cell": {"a": 11.989, "b": 4.064, "c": 6.859, "beta": 124.98}, "sites": [["Cu", "2a", 0, 0, 0], ["Cu", "4i", 0.1088, 0, 0.4455], ["Cu", "4i", 0.2579, 0, 0.2753], ["Al", "2d", 0, 0.5, 0.5], ["Al", "4i", 0.1557, 0, 0.8499], ["Al", "4i", 0.3773, 0, 0.7591]], "relaxed_in": "r²SCAN", "starting_structure": "a measured one from the Crystallography Open Database"}, "ground_state": {"method": "r²SCAN", "program": "dft", "energy_above_hull_meV_per_atom": 0, "magnetic_order": "none"}, "notes_on_the_results": {"notes": ["The interpolation misses further points by about 60 meV, which is more than our check allows. So the figures are only a guide, and aren't counted as this crystal's values.", "The undoped crystal's own electrons and holes change the coefficient by 10 μV/K or more up to 10²¹ per cm³ at 300 K, up to 10²¹ at 600 K and up to 10²¹ at 900 K, and the second set's often at heavier doping and lower temperature too. Those values, of which some even have their sign reversed, hang on the overlap, and on giving electrons and holes the same relaxation time. r²SCAN can close a real gap.", "The bands have an overlap of 3.41 eV, against an overlap of 3.34 eV without spin–orbit coupling. A narrow gap or an overlap can change much with the method, and these results with it.", "Within 0.3 eV of their bottom, the conduction bands have minima at a point near k = (0, 0.35, 0) (2 valleys). Here k is in the reciprocal axes of the conventional cell. Valleys with a barrier of under 15 meV between them count as one.", "BoltzTraP2 interpolated the bands from 619 k-points that symmetry leaves distinct, and misses further points in and around the overlap by about 60 meV.", "If the real crystal has a gap, even HSE06 may leave it too narrow or closed, since the structure was relaxed without one, which can move the bonds that set it.", "The undoped values hang on the overlap, and the coefficient above all on the assumption that electrons and holes have the same relaxation time.", "No doping that was calculated gives the coefficient the carriers' own sign, so they have no power factor."]}, "run_times": {"this_property": ["r²SCAN+SOC single point with band energies, 3 runs (10 atoms, 360 k-points): from 25 s (bands at 82 k-points) to 42 s (bands at 274 k-points) on 16 vCPUs (AMD EPYC), summing to 96 s.", "BoltzTraP2, band interpolation and Boltzmann transport (10 atoms, 14 bands, 619 irreducible k-points): 14 s on 4 vCPUs (Intel Xeon).", "BoltzTraP2, band interpolation and search for valleys (10 atoms, 14 bands, 619 irreducible k-points): 7 s on 4 vCPUs (AMD EPYC).", "Together these used 27 vCPU-minutes."]}}